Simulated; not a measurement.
{"material": "P6₃mc BeO(10-10) on P4₂/mnm RuO₂(101)", "what": "A dielectric film's permittivity, and the inverse capacitance of its ideal interface, calculated in r²SCAN+rVV10", "check_against_measurements": "The interface capacitance from this method failed its check against measurements, so it is only an ideal, abrupt interface's and shouldn't be taken for a real device's. On six measured capacitors it did worse than guessing, being about 60 m²/F too low for two of amorphous Al₂O₃, for which sapphire stood in, and from 7 too low to 9 too high for the others. The permittivities were far better than guessing, but also missed the bars that were set beforehand: the static one through a few crystals with soft modes, and the electronic one narrowly.", "cell": {"method": "Both lattices are from r²SCAN+rVV10 in VASP, and the electrode is strained to fit the film. This is the pair's smallest fit, whose faces needn't be those that would grow. The learned potential PET-MAD, with D3's dispersion, relaxed 32 placings and chose the endings and how the two lie. r²SCAN+rVV10 in our DFT code then relaxed the stack to 0.01 eV/Å, within any symmetry that it nearly had, and with the electrode's last 3 Å held where that potential left it. The DFT runs have no spin. It wasn't searched for unstable modes, and nothing tests whether the two would react.", "film": {"bulk_lattice_lengths_A": [2.689, 2.689, 4.366], "atoms": 80, "thickness_between_outer_atoms_A": 21.8, "plane_at_the_interface_before_relaxing": "2 Be and 2 O"}, "electrode": {"bulk_lattice_lengths_A": [4.469, 4.469, 3.11], "atoms": 24, "thickness_between_outer_atoms_A": 9.2, "plane_at_the_interface_before_relaxing": "2 O", "strain_in_the_plane": "−1.2% and −2.3%"}, "shortest_distance_across": "1.62 Å, from the electrode's O to the film's Be"}, "definitions": "The permittivity is along the film's normal. For a film of thickness t, 1/C per area is t/(ε ε₀) plus this one interface's inverse capacitance, and a capacitor's other interface adds its own. t counts from where the film would begin if all its atoms had the density of its middle, and each Å by which that plane is moved into the film adds 11.29/ε m²/F. A negative value only means that the film acts thinner than t. The added oxide thickness is the same quantity in Å of SiO₂. The electrode's imperfect screening is included. A small part of that, the Fermi level's rise within its bands, was worked out from its levels outside the program. Here t counts from 0.67 Å above the electrode's highest atom. Our DFT code's own output counts t from the input's dielectric_boundary, midway between the two sides, and lacks that small part, so it prints another value.", "with_relaxed_ions": {"method": "r²SCAN+rVV10, on 6×5 k-points with 0.15 eV of Gaussian smearing. A charged sheet over the film draws in 3×10¹² electrons per cm², and the values come from a straight line through the potential's change in the film. The ions relax in its field, at 0 K, with the film free along its normal and in shear but clamped in its plane. Constant forces cancel those that the first relaxation left.", "program": "Our DFT code (PAW, 500 eV)", "known_error": "The permittivity was a median of 4% from measurements at room temperature, on 39 crystals, but four of the five measured above 30 came out 18 to 110% too high. The inverse capacitance failed its check, and in trials on about 40 stacks a thicker film, a tighter relaxation or an electrode's finer k-mesh moved it by up to 0.8 m²/F, but for one that then fell into another structure.", "errors_from_the_lines_bend_and_any_leak_alone": {"permittivity": 0.03, "inverse_capacitance_m2_per_F": 0.07}, "static_permittivity": 6.7, "inverse_interface_capacitance_m2_per_F": -1.0, "added_oxide_thickness_A": -0.3}, "with_frozen_ions": {"method": "r²SCAN+rVV10, on 6×5 k-points with 0.15 eV of Gaussian smearing. A charged sheet over the film draws in 3×10¹² electrons per cm², and the values come from a straight line through the potential's change in the film. The ions are frozen.", "program": "Our DFT code (PAW, 500 eV)", "known_error": "The permittivity was 5% too high on average, against 36 measured crystals. This inverse capacitance wasn't compared with measurements. A k-mesh twice as fine moved it by up to 0.3 m²/F on ten electrodes. VASP repeated it within 0.5 on five of the six stacks that had a value in both codes.", "errors_from_the_lines_bend_and_any_leak_alone": {"permittivity": 0.003, "inverse_capacitance_m2_per_F": 0.05}, "electronic_permittivity": 2.95, "inverse_interface_capacitance_m2_per_F": 0.3, "added_oxide_thickness_A": 0.1}, "bulk_crystal": {"method": "The dielectric response of the film's bulk crystal in r²SCAN+rVV10, along the film's normal, at 0 K and in a fixed cell", "program": "our DFT code", "known_error": "Against measurements, the electronic value was 5% too high on average (41 crystals). The static one was a median of 5% off (43), but up to 60% too high where a mode is soft, and over three times too high in rutile.", "pressure_at_this_lattice_GPa": -0.4, "static_permittivity": 6.71, "electronic_permittivity": 2.95}, "structure": {"about": "As relaxed above. The first 80 atoms are the film's.", "cell_in_the_plane_A": [[0.0, 4.366], [-5.377, 0.0]], "symbols": "Be O Be O Be O Be O Be O Be O Be O Be O Be O Be O Be O Be O Be O Be O Be O Be O Be O Be O Be O Be O Be O Be O Be O Be O Be O Be O Be O Be O Be O Be O Be O Be O Be O Be O Be O Be O Be O Be O Be O Be O O O Ru Ru O O O O Ru Ru O O O O Ru Ru O O O O Ru Ru O O", "positions_A": "-1.36 4.21 38.15; -1.36 2.73 38.36; -0.02 2.18 37.73; -0.02 0.52 37.67; -0.02 4.34 36.03; -0.02 2.71 36.06; -1.36 2.18 35.31; -1.36 0.53 35.30; -1.36 4.35 33.74; -1.36 2.71 33.74; -0.02 2.18 32.97; -0.02 0.53 32.97; -0.02 4.36 31.42; -0.02 2.71 31.42; -1.36 2.17 30.65; -1.36 0.52 30.65; -1.36 4.36 29.09; -1.36 2.71 29.09; -0.02 2.17 28.32; -0.02 0.52 28.32; -0.02 4.36 26.77; -0.02 2.71 26.77; -1.36 2.17 25.99; -1.36 0.52 25.99; -1.36 4.36 24.44; -1.36 2.71 24.44; -0.02 2.17 23.67; -0.02 0.52 23.66; -0.02 4.36 22.11; -0.02 2.71 22.12; -1.36 2.17 21.35; -1.37 0.52 21.33; -1.37 -0.01 19.77; -1.35 2.71 19.80; -2.69 2.17 19.03; -2.72 0.53 18.98; -0.06 -0.01 17.40; -5.31 2.70 17.51; -1.26 2.22 16.81; -1.45 0.64 16.61; -4.05 4.21 38.15; -4.05 2.73 38.36; -2.70 2.18 37.73; -2.70 0.52 37.67; -2.70 4.34 36.03; -2.70 2.71 36.06; -4.05 2.18 35.31; -4.05 0.53 35.30; -4.05 4.35 33.74; -4.05 2.71 33.74; -2.70 2.18 32.97; -2.70 0.53 32.97; -2.70 4.36 31.42; -2.70 2.71 31.42; -4.05 2.17 30.65; -4.05 0.52 30.65; -4.05 4.36 29.09; -4.05 2.71 29.09; -2.70 2.17 28.32; -2.70 0.52 28.32; -2.71 4.36 26.77; -2.71 2.71 26.77; -4.05 2.17 25.99; -4.05 0.52 25.99; -4.05 4.36 24.44; -4.05 2.71 24.44; -2.70 2.17 23.67; -2.71 0.52 23.66; -2.71 4.36 22.11; -2.70 2.71 22.12; -4.05 2.17 21.35; -4.05 0.52 21.33; -4.06 4.35 19.77; -4.04 2.71 19.80; -5.37 2.17 19.05; -0.03 0.52 18.99; -2.74 4.35 17.37; -2.65 2.72 17.49; -3.97 2.06 16.74; -4.13 0.44 16.61; -0.66 0.62 6.00; -3.35 0.24 6.00; -4.84 3.80 6.77; -2.15 1.41 6.77; -3.75 2.39 7.56; -1.06 2.82 7.56; -2.33 0.67 8.54; -5.02 0.18 8.54; -1.22 3.69 9.33; -3.91 1.53 9.33; -0.11 2.37 10.15; -2.80 2.86 10.15; -4.05 0.68 11.12; -1.37 0.18 11.12; -2.95 3.70 11.93; -0.26 1.52 11.93; -1.87 2.34 12.74; -4.56 2.88 12.75; -0.38 0.67 13.71; -3.07 0.17 13.71; -4.63 3.73 14.53; -1.94 1.50 14.50; -3.52 2.39 15.21; -0.83 2.81 15.24"}, "run_times": ["structure search with the learned potential PET-MAD and D3 (104 atoms): 199 s on 16 vCPUs (AMD EPYC).", "r²SCAN+rVV10 relaxation of the stack in our DFT code (104 atoms): 152 s on 16 vCPUs (AMD EPYC).", "r²SCAN+rVV10 gating of the stack with frozen ions in our DFT code (104 atoms): 276 s on 16 vCPUs (AMD EPYC).", "r²SCAN+rVV10 gating of the stack with relaxed ions in our DFT code (104 atoms): 886 s on 16 vCPUs (AMD EPYC).", "r²SCAN+rVV10 dielectric response of the bulk crystal in our DFT code (4 atoms): 13 s on 16 vCPUs (AMD EPYC)."]}